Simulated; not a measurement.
{"series": "N (between the sites) paired with another guest in Mo", "what_changes": "the other guest", "about": "These values are gathered from the members' own records, and the series may have further members that aren't given here. A pair of members is compared in the methods that have both. The methods disagree on it if two put it in opposite orders, each by more than any stated margin, and it's otherwise too close to tell if one is within that margin. Signs are counted likewise. A percentage is null where the mean size is within the margin. Agreement between methods doesn't show that they're right.", "quantities": [{"quantity": "the greatest binding energy among the forms calculated, positive where the two attract, in eV", "methods_and_checks": ["Plane-wave PAW DFT in VASP 6.6.1, at 0 K and with no zero-point energy, in one periodic supercell of the ideal crystal. The learned potential PET-MAD proposed starts, and r²SCAN relaxed them. PBEsol and RPBE are single points on those structures, scaled to each one's own volume, and might themselves prefer others. All three share r²SCAN's corrections for a denser k-mesh and for elastic images. Against five measured pairs of substitutional metals in Cu and Ag, r²SCAN's mean error is 0.03 eV (29%), and it missed our mark on their differences, so close members may be out of order. It binds six measured pairs with interstitial guests in Nb and Ta 8 to 80% too weakly, which met our mark for two interstitials, and missed it for an interstitial with a substitutional guest. Compounds haven't been checked. In three tests in Al and Cu, a larger cell moved r²SCAN's values by 0.001 to 0.08 eV (2 to 60%)."], "members": [{"member": "Al (in place of Mo)", "note": "r²SCAN's are 1.83 Å apart. Its own record lists doubts.", "r²SCAN": 0.723, "PBEsol": 0.641, "RPBE": 0.589}, {"member": "B (between the sites)", "note": "r²SCAN's are 3.66 Å apart. Its own record lists doubts.", "r²SCAN": 0.429, "PBEsol": 0.418, "RPBE": 0.392}, {"member": "C (between the sites)", "note": "r²SCAN's are 3.66 Å apart. Its own record lists doubts.", "r²SCAN": 0.374, "PBEsol": 0.373, "RPBE": 0.343}, {"member": "Cl (in place of Mo)", "note": "r²SCAN's are 2.41 Å apart. Its own record lists doubts.", "r²SCAN": 1.306, "PBEsol": 1.208, "RPBE": 1.101}, {"member": "Cu (in place of Mo)", "note": "r²SCAN's are 1.92 Å apart. Its own record lists doubts.", "r²SCAN": 0.806, "PBEsol": 0.786, "RPBE": 0.629}, {"member": "F (off-centre in a vacancy of Mo)", "note": "r²SCAN's are 2.51 Å apart. Its own record lists doubts.", "r²SCAN": 1.903, "PBEsol": 1.899, "RPBE": 1.722}, {"member": "H (between the sites)", "note": "r²SCAN's are 3.89 Å apart. Its own record lists doubts.", "r²SCAN": 0.094, "PBEsol": 0.099, "RPBE": 0.091}, {"member": "Mg (in place of Mo)", "note": "r²SCAN's are 1.91 Å apart. Its own record lists doubts.", "r²SCAN": 0.715, "PBEsol": 0.603, "RPBE": 0.55}, {"member": "Mn (in place of Mo)", "note": "r²SCAN's are 1.85 Å apart. Its own record lists doubts.", "r²SCAN": 0.776, "PBEsol": 0.978, "RPBE": 0.775}, {"member": "N (between the sites)", "note": "r²SCAN's are 2.83 Å apart. Its own record lists doubts.", "r²SCAN": 0.341, "PBEsol": 0.325, "RPBE": 0.294}, {"member": "O (between the sites)", "note": "r²SCAN's are 2.52 Å apart. Its own record lists doubts.", "r²SCAN": 0.569, "PBEsol": 0.525, "RPBE": 0.558}, {"member": "P (in place of Mo)", "note": "r²SCAN's are 1.73 Å apart. Its own record lists doubts.", "r²SCAN": 0.705, "PBEsol": 0.674, "RPBE": 0.609}, {"member": "Ru (in place of Mo)", "note": "r²SCAN's are 1.93 Å apart. Its own record lists doubts.", "r²SCAN": 0.241, "PBEsol": 0.244, "RPBE": 0.194}, {"member": "S (in place of Mo)", "note": "r²SCAN's are 2.40 Å apart. Its own record lists doubts.", "r²SCAN": 1.082, "PBEsol": 0.993, "RPBE": 1.001}, {"member": "Si (in place of Mo)", "note": "r²SCAN's are 1.76 Å apart. Its own record lists doubts.", "r²SCAN": 0.71, "PBEsol": 0.653, "RPBE": 0.603}, {"member": "Ta (in place of Mo)", "note": "r²SCAN's are 2.19 Å apart.", "r²SCAN": 0.254, "PBEsol": 0.237, "RPBE": 0.233}, {"member": "Ti (in place of Mo)", "note": "r²SCAN's are 1.89 Å apart. Its own record lists doubts.", "r²SCAN": 0.61, "PBEsol": 0.556, "RPBE": 0.511}, {"member": "W (in place of Mo)", "note": "r²SCAN's are 4.85 Å apart.", "r²SCAN": 0.015, "PBEsol": 0.009, "RPBE": 0.013}], "agreement": {"margin": 0.02, "all methods": {"on_each_member's_sign": {"agree": 17, "disagree": 0, "too_close_to_tell": 1}, "on_each_pair's_order": {"agree": 141, "disagree": 2, "too_close_to_tell": 10}}, "PBEsol against r²SCAN": {"on_each_member's_sign": {"agree": 17, "disagree": 0, "too_close_to_tell": 1}, "on_each_pair's_order": {"agree": 144, "disagree": 1, "too_close_to_tell": 8}, "mean_difference": -0.024, "mean_absolute_difference_as_percent_of_the_mean_size": 7.3, "mean_absolute_difference_in_changes_between_members_as_percent_of_their_mean_size": 13.2}, "RPBE against r²SCAN": {"on_each_member's_sign": {"agree": 17, "disagree": 0, "too_close_to_tell": 1}, "on_each_pair's_order": {"agree": 142, "disagree": 2, "too_close_to_tell": 9}, "mean_difference": -0.0803, "mean_absolute_difference_as_percent_of_the_mean_size": 12.4, "mean_absolute_difference_in_changes_between_members_as_percent_of_their_mean_size": 16.1}}}, {"quantity": "the binding energy of the closest form calculated (r²SCAN's lowest of any within 0.15 Å of the least distance), positive where the two attract, in eV", "methods_and_checks": ["Plane-wave PAW DFT in VASP 6.6.1, at 0 K and with no zero-point energy, in one periodic supercell of the ideal crystal. The learned potential PET-MAD proposed starts, and r²SCAN relaxed them. PBEsol and RPBE are single points on those structures, scaled to each one's own volume, and might themselves prefer others. All three share r²SCAN's corrections for a denser k-mesh and for elastic images. Against five measured pairs of substitutional metals in Cu and Ag, r²SCAN's mean error is 0.03 eV (29%), and it missed our mark on their differences, so close members may be out of order. It binds six measured pairs with interstitial guests in Nb and Ta 8 to 80% too weakly, which met our mark for two interstitials, and missed it for an interstitial with a substitutional guest. Compounds haven't been checked. In three tests in Al and Cu, a larger cell moved r²SCAN's values by 0.001 to 0.08 eV (2 to 60%)."], "members": [{"member": "Al (in place of Mo)", "note": "r²SCAN's are 1.83 Å apart. Its own record lists doubts.", "r²SCAN": 0.723, "PBEsol": 0.641, "RPBE": 0.589}, {"member": "B (between the sites)", "note": "r²SCAN's are 1.56 Å apart. Its own record lists doubts.", "r²SCAN": -0.714, "PBEsol": -0.601, "RPBE": -0.688}, {"member": "C (between the sites)", "note": "r²SCAN's are 2.51 Å apart. Its own record lists doubts.", "r²SCAN": -0.619, "PBEsol": -0.601, "RPBE": -0.591}, {"member": "Cl (in place of Mo)", "note": "r²SCAN's are 2.41 Å apart. Its own record lists doubts.", "r²SCAN": 1.306, "PBEsol": 1.208, "RPBE": 1.101}, {"member": "Cu (in place of Mo)", "note": "r²SCAN's are 1.92 Å apart. Its own record lists doubts.", "r²SCAN": 0.806, "PBEsol": 0.786, "RPBE": 0.629}, {"member": "F (off-centre in a vacancy of Mo)", "note": "r²SCAN's are 2.30 Å apart. Its own record lists doubts.", "r²SCAN": 1.257, "PBEsol": 1.25, "RPBE": 1.121}, {"member": "H (between the sites)", "note": "r²SCAN's are 2.09 Å apart. Its own record lists doubts.", "r²SCAN": -0.348, "PBEsol": -0.341, "RPBE": -0.325}, {"member": "Mg (in place of Mo)", "note": "r²SCAN's are 1.91 Å apart. Its own record lists doubts.", "r²SCAN": 0.715, "PBEsol": 0.603, "RPBE": 0.55}, {"member": "Mn (in place of Mo)", "note": "r²SCAN's are 1.85 Å apart. Its own record lists doubts.", "r²SCAN": 0.776, "PBEsol": 0.978, "RPBE": 0.775}, {"member": "N (between the sites)", "note": "r²SCAN's are 2.49 Å apart. Its own record lists doubts.", "r²SCAN": -0.513, "PBEsol": -0.526, "RPBE": -0.507}, {"member": "O (between the sites)", "note": "r²SCAN's are 2.52 Å apart. Its own record lists doubts.", "r²SCAN": 0.569, "PBEsol": 0.525, "RPBE": 0.558}, {"member": "P (in place of Mo)", "note": "r²SCAN's are 1.73 Å apart. Its own record lists doubts.", "r²SCAN": 0.705, "PBEsol": 0.674, "RPBE": 0.609}, {"member": "Ru (in place of Mo)", "note": "r²SCAN's are 1.93 Å apart. Its own record lists doubts.", "r²SCAN": 0.241, "PBEsol": 0.244, "RPBE": 0.194}, {"member": "S (in place of Mo)", "note": "r²SCAN's are 2.40 Å apart. Its own record lists doubts.", "r²SCAN": 1.082, "PBEsol": 0.993, "RPBE": 1.001}, {"member": "Si (in place of Mo)", "note": "r²SCAN's are 1.76 Å apart. Its own record lists doubts.", "r²SCAN": 0.71, "PBEsol": 0.653, "RPBE": 0.603}, {"member": "Ta (in place of Mo)", "note": "r²SCAN's are 1.96 Å apart.", "r²SCAN": -0.08, "PBEsol": -0.142, "RPBE": -0.112}, {"member": "Ti (in place of Mo)", "note": "r²SCAN's are 1.89 Å apart. Its own record lists doubts.", "r²SCAN": 0.61, "PBEsol": 0.556, "RPBE": 0.511}, {"member": "W (in place of Mo)", "note": "r²SCAN's are 1.94 Å apart.", "r²SCAN": -0.106, "PBEsol": -0.128, "RPBE": -0.109}], "agreement": {"margin": 0.02, "all methods": {"on_each_member's_sign": {"agree": 18, "disagree": 0}, "on_each_pair's_order": {"agree": 139, "disagree": 3, "too_close_to_tell": 11}}, "PBEsol against r²SCAN": {"on_each_member's_sign": {"agree": 18, "disagree": 0}, "on_each_pair's_order": {"agree": 142, "disagree": 2, "too_close_to_tell": 9}, "mean_difference": -0.0193, "mean_absolute_difference_as_percent_of_the_mean_size": 8.7, "mean_absolute_difference_in_changes_between_members_as_percent_of_their_mean_size": 10.8}, "RPBE against r²SCAN": {"on_each_member's_sign": {"agree": 18, "disagree": 0}, "on_each_pair's_order": {"agree": 141, "disagree": 2, "too_close_to_tell": 10}, "mean_difference": -0.0673, "mean_absolute_difference_as_percent_of_the_mean_size": 11.6, "mean_absolute_difference_in_changes_between_members_as_percent_of_their_mean_size": 12.1}}}]}